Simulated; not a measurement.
{"formula": "V2AlC", "space_group": "P6_3/mmc", "property": "the optical frequencies, with the atoms that move in each", "method": {"name": "lattice dynamics at Γ, starting from the crystal as relaxed in r²SCAN", "program": "our DFT code", "run_in": "r²SCAN", "as_run": ["Our DFT code calculated the vibrations at Γ by perturbation theory in r²SCAN, for the relaxed crystal."], "in_general": "The harmonic frequencies at the zone centre of the primitive cell are calculated in the ground state's own method and magnetic order, for a metal or an insulator. They leave out the longitudinal shift, anharmonicity and the rest of the zone, so they can't show that a crystal is stable. Against 15 or more crystals' measurements, r²SCAN's and HSE06's highest frequency was typically 2 or 3% off, more if soft. Our DFT code gives the force constants, or VASP the forces on displaced atoms, from which our own scripts take them. The scripts impose the crystal's symmetry and the acoustic sum rule, and find the modes."}, "notes": ["Our DFT code calculated the vibrations at Γ by perturbation theory in r²SCAN, for the relaxed crystal."], "values": {"lowest_optical_vibration_at_Γ_in_cm⁻¹": 112, "highest_vibration_at_Γ_without_the_longitudinal_shift_in_cm⁻¹": 700}, "structure": {"cell": {"a": 2.885, "c": 13.116}, "sites": [["V", "4f", "1/3", "2/3", 0.5856], ["Al", "2c", "1/3", "2/3", 0.25], ["C", "2a", 0, 0, 0]], "relaxed_in": "r²SCAN", "starting_structure": "a calculated one from the Materials Project"}, "notes_on_the_results": {"notes": ["Optical vibrations at Γ in cm⁻¹, each with the element that has the largest share of its kinetic energy: 112 (×2, 90% V), 162 (×2, 86% Al), 168 (90% V), 199 (×2, 81% Al), 256 (×2, 100% V), 258 (×2, 86% V), 267 (65% Al), 359 (81% Al), 366 (100% V), 400 (65% V), 662 (90% C), 662 (90% C), 699 (×2, 90% C), 700 (×2, 90% C).", "Each element's frequency in cm⁻¹, if one of its atoms moved in every primitive cell, all in step, with the other atoms held, as a root mean square over sites and directions: V 272, Al 236 and C 653. That leaves out the forces between an atom and its own copies, the nearest 2.9 Å away, so an atom that moved alone could be far faster. The root mean square of all the frequencies at Γ, with the three acoustic ones as zero, is 397 cm⁻¹."]}, "run_times": {"this_calculation": ["Our DFT code, r²SCAN DFPT Γ-point phonons with their ground state (8 atoms, 1,156 k-points): 4.7 min on 16 vCPUs (Intel Xeon)."]}}